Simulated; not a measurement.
{"formula": "SrNi2", "space_group": "C2/m", "property": "relaxed structure and formation energy", "method": {"name": "r²SCAN", "program": "dft", "known_error": "On alloys and other crystals with few anions or none in our tests, it missed measured formation enthalpies by 0.05 eV per atom and volumes by 1.5% on average. Its competing phases and elements may have used any of our builds. Put on one zero, their energies agreed within 0.13 meV per atom in nine of ten, but about one magnetic run in fifty ended in another state."}, "notes": ["A learned potential took the relaxation's first steps, and DFT finished it. No distortion of lower symmetry was looked for, except any that an order of spins or orbitals brings, so the crystal may be unstable against one.", "The hull is built from a list of measured and predicted phases of these elements, in the same method. Most of those were relaxed by a learned potential and then loosely by DFT, which in a few left the potential's cell as it was.", "In our tests the cohesive energies of 22 transition metals missed by 0.4 eV per atom on average, and a compound carries its elements' errors in proportion.", "The states at the Fermi level are averaged over about 0.1 eV.", "A label such as Ni1 counts that element's sites, in the structure's order."], "structure": {"cell": {"a": 10.857, "b": 4.025, "c": 5.776, "beta": 113.47}, "sites": [["Sr", "4i", 0.1079, 0, 0.3023], ["Ni", "4i", 0.213, 0, 0.8949], ["Ni", "4i", 0.398, 0, 0.3]], "relaxed_in": "r²SCAN", "before_relaxation": {"source": "a calculated one from the Alexandria database", "space_group": "C2/m", "cell": {"a": 10.902, "b": 4.08, "c": 5.809, "beta": 112.99}, "sites": [["Sr", "4i", 0.1084, 0, 0.3029], ["Ni", "4i", 0.213, 0, 0.8921], ["Ni", "4i", 0.3982, 0, 0.3003]]}}, "values": {"formation_energy_eV_per_atom": 0.065, "energy_above_hull_meV_per_atom": 105, "cohesive_energy_eV_per_atom": 3.64, "band_gap_eV": 0.0, "states_at_fermi_level_per_eV_per_atom": 0.68, "unenhanced_sommerfeld_coefficient_mJ_per_K2_per_mol_of_atoms": 1.6, "density_g_per_cm3": 5.88, "volume_Å3_per_atom": 19.29, "magnetic_order": "none", "dimensions_of_bonding": 3, "is_polar": false, "nearest_neighbours_Å": {"Ni–Ni": 2.32, "Sr–Ni": 3.0}, "neighbours": {"Sr": "10 Ni at 3.00 to 3.30 Å and 3 Sr (1 at 3.34 and 2 at 3.63 Å)", "Ni1": "5 Ni (2 at 2.32, 2 at 2.39 and 1 at 2.40 Å) and 5 Sr at 3.00 to 3.30 Å", "Ni2": "4 Ni (2 at 2.39, 1 at 2.40 and 1 at 2.48 Å) and 5 Sr (2 at 3.04, 2 at 3.07 and 1 at 3.15 Å)"}, "lowest_mixture_of_other_formulas": [{"formula": "Sr2Ni3", "space_group": "P-3m1", "share_of_atoms": 0.833, "formation_energy_eV_per_atom": -0.048, "structure_is_from": "OQMD"}, {"formula": "Ni", "share_of_atoms": 0.167}], "energy_above_that_mixture_meV_per_atom": 105}, "notes_on_the_results": {"notes": ["The formation energy is relative to fcc Sr (ferromagnetic in r²SCAN, unlike the real metal; the moments lower that metal by about 8 meV per Sr atom) and ferromagnetic fcc Ni.", "Another structure of this formula, one built by analogy with a form of SrPd₂, in space group Fd-3m, lies 31 meV per atom above the crystal.", "No lower state came from starting with parallel or opposed spins."]}, "run_times": {"relaxation_and_ground_state": ["The learned potential PET-OMat, first guess at the structure, which DFT may not use (6 atoms): 9 s on 4 vCPUs (AMD EPYC).", "r²SCAN single point, 10 runs (6 atoms): from 15 s (288 k-points, light settings) to 55 s (288 k-points, spin-polarised, light settings) on 4 vCPUs (Intel Xeon), summing to 5.7 min.", "r²SCAN single point, 2 runs (12 atoms, 144 k-points, spin-polarised, light settings): 5 to 12 s each on 16 vCPUs.", "r²SCAN relaxation (6 atoms, 360 k-points, 5 steps): 6 s on 16 vCPUs (AMD EPYC).", "r²SCAN single point with band energies (6 atoms, 420 k-points, bands at 551 k-points): 12 s on 16 vCPUs (Intel Xeon).", "Together these used 33 vCPU-minutes."]}}